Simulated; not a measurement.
{"series": "O K edges: added H atoms in amorphous In–Zn oxide (In:Zn = 5:1)", "what_changes": "the site", "about": "These values are gathered from the members' own records, and the series may have further members that aren't given here. A pair of members is compared in the methods that have both. The methods disagree on it if two put it in opposite orders, each by more than any stated margin, and it's otherwise too close to tell if one is within that margin. Signs are counted likewise. A percentage is null where the mean size is within the margin. Agreement between methods doesn't show that they're right.", "quantities": [{"quantity": "the edge of a hydroxyl's O at charge +1, in eV", "methods_and_checks": ["Plane-wave PAW DFT in VASP 6.6.1, with the potentials In_d, Ga_d_GW, Zn, O and H, at 450 eV, in a periodic amorphous cell of about 72 metal atoms, made self-consistent at the one k-point (¼, ¼, ¼). Each run begins with a rough one in PBEsol, which in a charged cell gives a BRMIX warning, as it starts from neutral atoms. Every run is a single point at a structure that r²SCAN relaxed in our DFT code, in a cell that a learned potential had quenched. A defect's structure is a minimum from a search about one site. It needn't be the lowest there, nor its charge the stable one. The cell has one defect for about 100 O, and a uniform background cancels any charge. Its O are matched to the perfect film's by the least movement, which also names any vacant site, and a distance from the defect is from the nearest of that site and its H. The O K edge is the absorption of X-rays by one O's 1s electron, in the dipole approximation, as the mean of three polarisations. The cell is made self-consistent, without spin, with a whole 1s electron or half of one taken from that O and from the cell, in the meta-GGA r²SCAN or LAK. With that density held, the empty levels are found at four special k-points. A line's energy is its level, plus the cost in total energy of the whole hole in the same functional, plus one constant for each method, which puts crystalline ZnO's highest peak at 537.6 eV, the median of seven published spectra, which span 1.1 eV. Lines are Gaussians, 1 eV wide at half height, and there are no vibrations or excitations of a second electron. Everything is for 528 to 548 eV. The edge is where the cross-section first reaches 0.25 Mb, the mean energy is weighted by it, and a peak is a maximum that stands out by 3% of the highest. An initial-state shift is the depth of r²SCAN's 1s level with no hole, less the mean in the perfect cell. For that, the levels of the half of the atoms that lie furthest from the defect are aligned with the perfect cell's. The O is the hydroxyl's, or at a vacancy the one within 4 Å whose level the vacancy changes most, up or down. It's compared with the O at the same site of the perfect film. A film's spectrum would be the mean over all its O. The initial-state shifts aren't corrected for the charged defect's periodic images or background. In, Ga and Zn count as bonded to O within 2.65, 2.35 and 2.5 Å, and to H within 2.45, 2.2 and 2.25, and H to O within 1.3. At three sites in r²SCAN with a whole hole, a 3×3×3 mesh in place of the four k-points changed the cross-section by 1% on average, and moved the edge and peaks by at most 0.1 eV, though a faint peak can come or go. No larger cell was tried, and no second code has repeated a spectrum. Six measured peaks of crystalline β-Ga₂O₃, In₂O₃ and Mg(OH)₂ were compared with our nearest ones. On the scale that we had fixed beforehand, from the highest peaks of ZnO and MgO, r²SCAN's with a whole hole were 1.0 eV off on average, or 30% of the peaks' spacing, which misses our bar of 15%. That matched different peaks of MgO, so after seeing the spectra we set the scale here on ZnO alone. On it the miss is 0.5 eV (15%) with a whole hole in either functional, which is no fresh test. Half a hole does as well on the oxides, but gives no separate first peak in the hydroxide. The heights weren't checked, and we found no measured spectrum of a film like these or of a defect."], "members": [{"member": "cell 1, site 108, O 120 (In3)", "r²SCAN, whole hole": 532.88, "r²SCAN, half a hole": 532.75, "LAK, whole hole": 532.96}, {"member": "cell 1, site 137, O 166 (In3)", "r²SCAN, whole hole": 533.07, "r²SCAN, half a hole": 533.05, "LAK, whole hole": 533.16}, {"member": "cell 1, site 140, O 153 (In3)", "r²SCAN, whole hole": 533.43, "r²SCAN, half a hole": 533.4, "LAK, whole hole": 533.55}, {"member": "cell 1, site 151, O 91 (In2Zn)", "note": "Its form lies over another that a wider search found at its site.", "r²SCAN, whole hole": 533.34, "r²SCAN, half a hole": 533.35, "LAK, whole hole": 533.37}, {"member": "cell 2, site 136, O 101 (In3)", "r²SCAN, whole hole": 533.13, "r²SCAN, half a hole": 533.1, "LAK, whole hole": 533.27}, {"member": "cell 2, site 81, O 141 (In3)", "note": "Its form lies over another that a wider search found at its site.", "r²SCAN, whole hole": 532.93, "r²SCAN, half a hole": 532.86, "LAK, whole hole": 533.05}, {"member": "cell 2, site 84, O 113 (In3)", "r²SCAN, whole hole": 533.45, "r²SCAN, half a hole": 533.42, "LAK, whole hole": 533.56}, {"member": "cell 2, site 88, O 129 (InZn2)", "r²SCAN, whole hole": 533.31, "r²SCAN, half a hole": 533.78, "LAK, whole hole": 533.0}, {"member": "cell 3, site 108, O 130 (In2Zn)", "r²SCAN, whole hole": 533.3, "r²SCAN, half a hole": 533.16, "LAK, whole hole": 533.35}, {"member": "cell 3, site 139, O 139 (In3)", "note": "Its form leaves a lasting rearrangement of the film. Its form lies over another that a wider search found at its site.", "r²SCAN, whole hole": 533.05, "r²SCAN, half a hole": 533.33, "LAK, whole hole": 532.98}, {"member": "cell 3, site 164, O 164 (In2Zn)", "r²SCAN, whole hole": 533.25, "r²SCAN, half a hole": 533.22, "LAK, whole hole": 533.34}, {"member": "cell 3, site 94, O 105 (InZn)", "r²SCAN, whole hole": 532.99, "r²SCAN, half a hole": 533.1, "LAK, whole hole": 532.97}, {"member": "cell 4, site 123, O 157 (In3)", "r²SCAN, whole hole": 532.78, "r²SCAN, half a hole": 532.69, "LAK, whole hole": 532.87}, {"member": "cell 4, site 150, O 129 (In3)", "r²SCAN, whole hole": 533.14, "r²SCAN, half a hole": 533.11, "LAK, whole hole": 533.18}, {"member": "cell 4, site 76, O 81 (In2)", "r²SCAN, whole hole": 532.95, "r²SCAN, half a hole": 532.83, "LAK, whole hole": 533.0}, {"member": "cell 4, site 96, O 103 (In3)", "note": "Its form leaves a lasting rearrangement of the film.", "r²SCAN, whole hole": 532.8, "r²SCAN, half a hole": 532.68, "LAK, whole hole": 532.93}, {"member": "cell 5, site 113, O 76 (In2Zn)", "r²SCAN, whole hole": 533.46, "r²SCAN, half a hole": 533.87, "LAK, whole hole": 533.47}, {"member": "cell 5, site 143, O 98 (In2Zn)", "r²SCAN, whole hole": 533.05, "r²SCAN, half a hole": 533.43, "LAK, whole hole": 532.9}, {"member": "cell 5, site 153, O 153 (In3)", "r²SCAN, whole hole": 532.69, "r²SCAN, half a hole": 532.57, "LAK, whole hole": 532.78}, {"member": "cell 5, site 156, O 123 (In3)", "r²SCAN, whole hole": 533.26, "r²SCAN, half a hole": 533.15, "LAK, whole hole": 533.35}, {"member": "cell 6, site 100, O 100 (In2Zn)", "r²SCAN, whole hole": 533.27, "r²SCAN, half a hole": 533.24, "LAK, whole hole": 533.32}, {"member": "cell 6, site 101, O 120 (In3)", "r²SCAN, whole hole": 533.73, "r²SCAN, half a hole": 533.75, "LAK, whole hole": 533.85}, {"member": "cell 6, site 133, O 155 (In3)", "r²SCAN, whole hole": 533.46, "r²SCAN, half a hole": 533.43, "LAK, whole hole": 533.58}, {"member": "cell 6, site 158, O 131 (In3)", "r²SCAN, whole hole": 533.31, "r²SCAN, half a hole": 533.22, "LAK, whole hole": 533.46}, {"member": "cell 7, site 101, O 101 (In3)", "r²SCAN, whole hole": 533.42, "r²SCAN, half a hole": 533.29, "LAK, whole hole": 533.52}, {"member": "cell 7, site 123, O 123 (In3)", "r²SCAN, whole hole": 533.06, "r²SCAN, half a hole": 533.09, "LAK, whole hole": 533.09}, {"member": "cell 7, site 167, O 82 (In2)", "r²SCAN, whole hole": 532.75, "r²SCAN, half a hole": 532.63, "LAK, whole hole": 532.88}, {"member": "cell 7, site 89, O 103 (InZn2)", "r²SCAN, whole hole": 533.39, "r²SCAN, half a hole": 533.34, "LAK, whole hole": 533.46}], "agreement": {"margin": 0.1, "all methods": {"on_each_member's_sign": {"agree": 28, "disagree": 0}, "on_each_pair's_order": {"agree": 222, "disagree": 35, "too_close_to_tell": 121}}, "r²SCAN, half a hole against r²SCAN, whole hole": {"on_each_member's_sign": {"agree": 28, "disagree": 0}, "on_each_pair's_order": {"agree": 257, "disagree": 15, "too_close_to_tell": 106}, "mean_difference": 0.00679, "mean_absolute_difference_as_percent_of_the_mean_size": 0.0, "mean_absolute_difference_in_changes_between_members_as_percent_of_their_mean_size": 55.0}, "LAK, whole hole against r²SCAN, whole hole": {"on_each_member's_sign": {"agree": 28, "disagree": 0}, "on_each_pair's_order": {"agree": 265, "disagree": 4, "too_close_to_tell": 109}, "mean_difference": 0.0554, "mean_absolute_difference_as_percent_of_the_mean_size": 0.0, "mean_absolute_difference_in_changes_between_members_as_percent_of_their_mean_size": 30.8}}}, {"quantity": "the mean energy of a hydroxyl's O at charge +1, in eV", "methods_and_checks": ["Plane-wave PAW DFT in VASP 6.6.1, with the potentials In_d, Ga_d_GW, Zn, O and H, at 450 eV, in a periodic amorphous cell of about 72 metal atoms, made self-consistent at the one k-point (¼, ¼, ¼). Each run begins with a rough one in PBEsol, which in a charged cell gives a BRMIX warning, as it starts from neutral atoms. Every run is a single point at a structure that r²SCAN relaxed in our DFT code, in a cell that a learned potential had quenched. A defect's structure is a minimum from a search about one site. It needn't be the lowest there, nor its charge the stable one. The cell has one defect for about 100 O, and a uniform background cancels any charge. Its O are matched to the perfect film's by the least movement, which also names any vacant site, and a distance from the defect is from the nearest of that site and its H. The O K edge is the absorption of X-rays by one O's 1s electron, in the dipole approximation, as the mean of three polarisations. The cell is made self-consistent, without spin, with a whole 1s electron or half of one taken from that O and from the cell, in the meta-GGA r²SCAN or LAK. With that density held, the empty levels are found at four special k-points. A line's energy is its level, plus the cost in total energy of the whole hole in the same functional, plus one constant for each method, which puts crystalline ZnO's highest peak at 537.6 eV, the median of seven published spectra, which span 1.1 eV. Lines are Gaussians, 1 eV wide at half height, and there are no vibrations or excitations of a second electron. Everything is for 528 to 548 eV. The edge is where the cross-section first reaches 0.25 Mb, the mean energy is weighted by it, and a peak is a maximum that stands out by 3% of the highest. An initial-state shift is the depth of r²SCAN's 1s level with no hole, less the mean in the perfect cell. For that, the levels of the half of the atoms that lie furthest from the defect are aligned with the perfect cell's. The O is the hydroxyl's, or at a vacancy the one within 4 Å whose level the vacancy changes most, up or down. It's compared with the O at the same site of the perfect film. A film's spectrum would be the mean over all its O. The initial-state shifts aren't corrected for the charged defect's periodic images or background. In, Ga and Zn count as bonded to O within 2.65, 2.35 and 2.5 Å, and to H within 2.45, 2.2 and 2.25, and H to O within 1.3. At three sites in r²SCAN with a whole hole, a 3×3×3 mesh in place of the four k-points changed the cross-section by 1% on average, and moved the edge and peaks by at most 0.1 eV, though a faint peak can come or go. No larger cell was tried, and no second code has repeated a spectrum. Six measured peaks of crystalline β-Ga₂O₃, In₂O₃ and Mg(OH)₂ were compared with our nearest ones. On the scale that we had fixed beforehand, from the highest peaks of ZnO and MgO, r²SCAN's with a whole hole were 1.0 eV off on average, or 30% of the peaks' spacing, which misses our bar of 15%. That matched different peaks of MgO, so after seeing the spectra we set the scale here on ZnO alone. On it the miss is 0.5 eV (15%) with a whole hole in either functional, which is no fresh test. Half a hole does as well on the oxides, but gives no separate first peak in the hydroxide. The heights weren't checked, and we found no measured spectrum of a film like these or of a defect."], "members": [{"member": "cell 1, site 108, O 120 (In3)", "r²SCAN, whole hole": 539.04, "r²SCAN, half a hole": 539.58, "LAK, whole hole": 539.03}, {"member": "cell 1, site 137, O 166 (In3)", "r²SCAN, whole hole": 539.18, "r²SCAN, half a hole": 539.76, "LAK, whole hole": 539.2}, {"member": "cell 1, site 140, O 153 (In3)", "r²SCAN, whole hole": 539.13, "r²SCAN, half a hole": 539.77, "LAK, whole hole": 539.15}, {"member": "cell 1, site 151, O 91 (In2Zn)", "note": "Its form lies over another that a wider search found at its site.", "r²SCAN, whole hole": 539.37, "r²SCAN, half a hole": 539.95, "LAK, whole hole": 539.35}, {"member": "cell 2, site 136, O 101 (In3)", "r²SCAN, whole hole": 538.96, "r²SCAN, half a hole": 539.56, "LAK, whole hole": 539.01}, {"member": "cell 2, site 81, O 141 (In3)", "note": "Its form lies over another that a wider search found at its site.", "r²SCAN, whole hole": 538.75, "r²SCAN, half a hole": 539.33, "LAK, whole hole": 538.75}, {"member": "cell 2, site 84, O 113 (In3)", "r²SCAN, whole hole": 539.34, "r²SCAN, half a hole": 539.96, "LAK, whole hole": 539.36}, {"member": "cell 2, site 88, O 129 (InZn2)", "r²SCAN, whole hole": 539.07, "r²SCAN, half a hole": 539.71, "LAK, whole hole": 538.99}, {"member": "cell 3, site 108, O 130 (In2Zn)", "r²SCAN, whole hole": 539.33, "r²SCAN, half a hole": 539.93, "LAK, whole hole": 539.33}, {"member": "cell 3, site 139, O 139 (In3)", "note": "Its form leaves a lasting rearrangement of the film. Its form lies over another that a wider search found at its site.", "r²SCAN, whole hole": 538.87, "r²SCAN, half a hole": 539.48, "LAK, whole hole": 538.84}, {"member": "cell 3, site 164, O 164 (In2Zn)", "r²SCAN, whole hole": 539.39, "r²SCAN, half a hole": 540.01, "LAK, whole hole": 539.39}, {"member": "cell 3, site 94, O 105 (InZn)", "r²SCAN, whole hole": 539.33, "r²SCAN, half a hole": 539.82, "LAK, whole hole": 539.26}, {"member": "cell 4, site 123, O 157 (In3)", "r²SCAN, whole hole": 539.45, "r²SCAN, half a hole": 539.97, "LAK, whole hole": 539.48}, {"member": "cell 4, site 150, O 129 (In3)", "r²SCAN, whole hole": 539.45, "r²SCAN, half a hole": 540.05, "LAK, whole hole": 539.48}, {"member": "cell 4, site 76, O 81 (In2)", "r²SCAN, whole hole": 539.17, "r²SCAN, half a hole": 539.78, "LAK, whole hole": 539.18}, {"member": "cell 4, site 96, O 103 (In3)", "note": "Its form leaves a lasting rearrangement of the film.", "r²SCAN, whole hole": 539.23, "r²SCAN, half a hole": 539.75, "LAK, whole hole": 539.27}, {"member": "cell 5, site 113, O 76 (In2Zn)", "r²SCAN, whole hole": 539.06, "r²SCAN, half a hole": 539.68, "LAK, whole hole": 539.06}, {"member": "cell 5, site 143, O 98 (In2Zn)", "r²SCAN, whole hole": 538.74, "r²SCAN, half a hole": 539.44, "LAK, whole hole": 538.67}, {"member": "cell 5, site 153, O 153 (In3)", "r²SCAN, whole hole": 539.24, "r²SCAN, half a hole": 539.7, "LAK, whole hole": 539.25}, {"member": "cell 5, site 156, O 123 (In3)", "r²SCAN, whole hole": 539.28, "r²SCAN, half a hole": 539.88, "LAK, whole hole": 539.27}, {"member": "cell 6, site 100, O 100 (In2Zn)", "r²SCAN, whole hole": 539.32, "r²SCAN, half a hole": 539.93, "LAK, whole hole": 539.34}, {"member": "cell 6, site 101, O 120 (In3)", "r²SCAN, whole hole": 539.23, "r²SCAN, half a hole": 539.88, "LAK, whole hole": 539.25}, {"member": "cell 6, site 133, O 155 (In3)", "r²SCAN, whole hole": 539.22, "r²SCAN, half a hole": 539.79, "LAK, whole hole": 539.23}, {"member": "cell 6, site 158, O 131 (In3)", "r²SCAN, whole hole": 539.31, "r²SCAN, half a hole": 539.81, "LAK, whole hole": 539.32}, {"member": "cell 7, site 101, O 101 (In3)", "r²SCAN, whole hole": 539.32, "r²SCAN, half a hole": 539.92, "LAK, whole hole": 539.33}, {"member": "cell 7, site 123, O 123 (In3)", "r²SCAN, whole hole": 539.46, "r²SCAN, half a hole": 540.1, "LAK, whole hole": 539.46}, {"member": "cell 7, site 167, O 82 (In2)", "r²SCAN, whole hole": 539.06, "r²SCAN, half a hole": 539.63, "LAK, whole hole": 539.08}, {"member": "cell 7, site 89, O 103 (InZn2)", "r²SCAN, whole hole": 539.56, "r²SCAN, half a hole": 540.14, "LAK, whole hole": 539.56}], "agreement": {"margin": 0.1, "all methods": {"on_each_member's_sign": {"agree": 28, "disagree": 0}, "on_each_pair's_order": {"agree": 233, "disagree": 0, "too_close_to_tell": 145}}, "r²SCAN, half a hole against r²SCAN, whole hole": {"on_each_member's_sign": {"agree": 28, "disagree": 0}, "on_each_pair's_order": {"agree": 242, "disagree": 0, "too_close_to_tell": 136}, "mean_difference": 0.587, "mean_absolute_difference_as_percent_of_the_mean_size": 0.1, "mean_absolute_difference_in_changes_between_members_as_percent_of_their_mean_size": 25.1}, "LAK, whole hole against r²SCAN, whole hole": {"on_each_member's_sign": {"agree": 28, "disagree": 0}, "on_each_pair's_order": {"agree": 257, "disagree": 0, "too_close_to_tell": 121}, "mean_difference": 0.00107, "mean_absolute_difference_as_percent_of_the_mean_size": 0.0, "mean_absolute_difference_in_changes_between_members_as_percent_of_their_mean_size": 14.0}}}, {"quantity": "the change from the perfect film in the edge of a hydroxyl's O at charge +1, in eV", "methods_and_checks": ["Plane-wave PAW DFT in VASP 6.6.1, with the potentials In_d, Ga_d_GW, Zn, O and H, at 450 eV, in a periodic amorphous cell of about 72 metal atoms, made self-consistent at the one k-point (¼, ¼, ¼). Each run begins with a rough one in PBEsol, which in a charged cell gives a BRMIX warning, as it starts from neutral atoms. Every run is a single point at a structure that r²SCAN relaxed in our DFT code, in a cell that a learned potential had quenched. A defect's structure is a minimum from a search about one site. It needn't be the lowest there, nor its charge the stable one. The cell has one defect for about 100 O, and a uniform background cancels any charge. Its O are matched to the perfect film's by the least movement, which also names any vacant site, and a distance from the defect is from the nearest of that site and its H. The O K edge is the absorption of X-rays by one O's 1s electron, in the dipole approximation, as the mean of three polarisations. The cell is made self-consistent, without spin, with a whole 1s electron or half of one taken from that O and from the cell, in the meta-GGA r²SCAN or LAK. With that density held, the empty levels are found at four special k-points. A line's energy is its level, plus the cost in total energy of the whole hole in the same functional, plus one constant for each method, which puts crystalline ZnO's highest peak at 537.6 eV, the median of seven published spectra, which span 1.1 eV. Lines are Gaussians, 1 eV wide at half height, and there are no vibrations or excitations of a second electron. Everything is for 528 to 548 eV. The edge is where the cross-section first reaches 0.25 Mb, the mean energy is weighted by it, and a peak is a maximum that stands out by 3% of the highest. An initial-state shift is the depth of r²SCAN's 1s level with no hole, less the mean in the perfect cell. For that, the levels of the half of the atoms that lie furthest from the defect are aligned with the perfect cell's. The O is the hydroxyl's, or at a vacancy the one within 4 Å whose level the vacancy changes most, up or down. It's compared with the O at the same site of the perfect film. A film's spectrum would be the mean over all its O. The initial-state shifts aren't corrected for the charged defect's periodic images or background. In, Ga and Zn count as bonded to O within 2.65, 2.35 and 2.5 Å, and to H within 2.45, 2.2 and 2.25, and H to O within 1.3. At three sites in r²SCAN with a whole hole, a 3×3×3 mesh in place of the four k-points changed the cross-section by 1% on average, and moved the edge and peaks by at most 0.1 eV, though a faint peak can come or go. No larger cell was tried, and no second code has repeated a spectrum. Six measured peaks of crystalline β-Ga₂O₃, In₂O₃ and Mg(OH)₂ were compared with our nearest ones. On the scale that we had fixed beforehand, from the highest peaks of ZnO and MgO, r²SCAN's with a whole hole were 1.0 eV off on average, or 30% of the peaks' spacing, which misses our bar of 15%. That matched different peaks of MgO, so after seeing the spectra we set the scale here on ZnO alone. On it the miss is 0.5 eV (15%) with a whole hole in either functional, which is no fresh test. Half a hole does as well on the oxides, but gives no separate first peak in the hydroxide. The heights weren't checked, and we found no measured spectrum of a film like these or of a defect."], "members": [{"member": "cell 1, site 108, O 120 (In3)", "r²SCAN, whole hole": 2.04, "r²SCAN, half a hole": 2.06, "LAK, whole hole": 2.17}, {"member": "cell 1, site 137, O 166 (In3)", "r²SCAN, whole hole": 1.97, "r²SCAN, half a hole": 2.02, "LAK, whole hole": 2.11}, {"member": "cell 1, site 140, O 153 (In3)", "r²SCAN, whole hole": 2.18, "r²SCAN, half a hole": 2.25, "LAK, whole hole": 2.28}, {"member": "cell 1, site 151, O 91 (In2Zn)", "note": "Its form lies over another that a wider search found at its site.", "r²SCAN, whole hole": 1.89, "r²SCAN, half a hole": 2.01, "LAK, whole hole": 2.0}, {"member": "cell 2, site 136, O 101 (In3)", "r²SCAN, whole hole": 1.93, "r²SCAN, half a hole": 2.08, "LAK, whole hole": 2.07}, {"member": "cell 2, site 81, O 141 (In3)", "note": "Its form lies over another that a wider search found at its site.", "r²SCAN, whole hole": 1.85, "r²SCAN, half a hole": 2.01, "LAK, whole hole": 2.01}, {"member": "cell 2, site 84, O 113 (In3)", "r²SCAN, whole hole": 2.01, "r²SCAN, half a hole": 2.11, "LAK, whole hole": 2.16}, {"member": "cell 2, site 88, O 129 (InZn2)", "r²SCAN, whole hole": 2.11, "r²SCAN, half a hole": 2.67, "LAK, whole hole": 1.84}, {"member": "cell 3, site 108, O 130 (In2Zn)", "r²SCAN, whole hole": 1.65, "r²SCAN, half a hole": 1.71, "LAK, whole hole": 1.77}, {"member": "cell 3, site 139, O 139 (In3)", "note": "Its form leaves a lasting rearrangement of the film. Its form lies over another that a wider search found at its site.", "r²SCAN, whole hole": 1.34, "r²SCAN, half a hole": 1.76, "LAK, whole hole": 1.29}, {"member": "cell 3, site 164, O 164 (In2Zn)", "r²SCAN, whole hole": 2.15, "r²SCAN, half a hole": 2.29, "LAK, whole hole": 2.27}, {"member": "cell 3, site 94, O 105 (InZn)", "r²SCAN, whole hole": 2.06, "r²SCAN, half a hole": 2.39, "LAK, whole hole": 2.15}, {"member": "cell 4, site 123, O 157 (In3)", "r²SCAN, whole hole": 1.55, "r²SCAN, half a hole": 1.6, "LAK, whole hole": 1.66}, {"member": "cell 4, site 150, O 129 (In3)", "r²SCAN, whole hole": 2.26, "r²SCAN, half a hole": 2.47, "LAK, whole hole": 2.4}, {"member": "cell 4, site 76, O 81 (In2)", "r²SCAN, whole hole": 2.16, "r²SCAN, half a hole": 2.31, "LAK, whole hole": 2.27}, {"member": "cell 4, site 96, O 103 (In3)", "note": "Its form leaves a lasting rearrangement of the film.", "r²SCAN, whole hole": 1.72, "r²SCAN, half a hole": 1.82, "LAK, whole hole": 1.85}, {"member": "cell 5, site 113, O 76 (In2Zn)", "r²SCAN, whole hole": 1.81, "r²SCAN, half a hole": 2.34, "LAK, whole hole": 1.82}, {"member": "cell 5, site 143, O 98 (In2Zn)", "r²SCAN, whole hole": 1.69, "r²SCAN, half a hole": 2.23, "LAK, whole hole": 1.58}, {"member": "cell 5, site 153, O 153 (In3)", "r²SCAN, whole hole": 1.88, "r²SCAN, half a hole": 1.98, "LAK, whole hole": 2.0}, {"member": "cell 5, site 156, O 123 (In3)", "r²SCAN, whole hole": 2.23, "r²SCAN, half a hole": 2.36, "LAK, whole hole": 2.36}, {"member": "cell 6, site 100, O 100 (In2Zn)", "r²SCAN, whole hole": 2.24, "r²SCAN, half a hole": 2.27, "LAK, whole hole": 2.36}, {"member": "cell 6, site 101, O 120 (In3)", "r²SCAN, whole hole": 2.37, "r²SCAN, half a hole": 2.55, "LAK, whole hole": 2.49}, {"member": "cell 6, site 133, O 155 (In3)", "r²SCAN, whole hole": 2.17, "r²SCAN, half a hole": 2.33, "LAK, whole hole": 2.31}, {"member": "cell 6, site 158, O 131 (In3)", "r²SCAN, whole hole": 1.88, "r²SCAN, half a hole": 1.86, "LAK, whole hole": 2.05}, {"member": "cell 7, site 101, O 101 (In3)", "r²SCAN, whole hole": 2.33, "r²SCAN, half a hole": 2.44, "LAK, whole hole": 2.43}, {"member": "cell 7, site 123, O 123 (In3)", "r²SCAN, whole hole": 1.66, "r²SCAN, half a hole": 1.87, "LAK, whole hole": 1.74}, {"member": "cell 7, site 167, O 82 (In2)", "r²SCAN, whole hole": 1.79, "r²SCAN, half a hole": 1.87, "LAK, whole hole": 1.93}, {"member": "cell 7, site 89, O 103 (InZn2)", "r²SCAN, whole hole": 2.16, "r²SCAN, half a hole": 2.25, "LAK, whole hole": 2.23}], "agreement": {"margin": 0.1, "all methods": {"on_each_member's_sign": {"agree": 28, "disagree": 0}, "on_each_pair's_order": {"agree": 222, "disagree": 43, "too_close_to_tell": 113}}, "r²SCAN, half a hole against r²SCAN, whole hole": {"on_each_member's_sign": {"agree": 28, "disagree": 0}, "on_each_pair's_order": {"agree": 243, "disagree": 20, "too_close_to_tell": 115}, "mean_difference": 0.173, "mean_absolute_difference_as_percent_of_the_mean_size": 8.8, "mean_absolute_difference_in_changes_between_members_as_percent_of_their_mean_size": 55.4}, "LAK, whole hole against r²SCAN, whole hole": {"on_each_member's_sign": {"agree": 28, "disagree": 0}, "on_each_pair's_order": {"agree": 272, "disagree": 6, "too_close_to_tell": 100}, "mean_difference": 0.09, "mean_absolute_difference_as_percent_of_the_mean_size": 6.1, "mean_absolute_difference_in_changes_between_members_as_percent_of_their_mean_size": 27.4}}}, {"quantity": "the change from the perfect film in the mean energy of a hydroxyl's O at charge +1, in eV", "methods_and_checks": ["Plane-wave PAW DFT in VASP 6.6.1, with the potentials In_d, Ga_d_GW, Zn, O and H, at 450 eV, in a periodic amorphous cell of about 72 metal atoms, made self-consistent at the one k-point (¼, ¼, ¼). Each run begins with a rough one in PBEsol, which in a charged cell gives a BRMIX warning, as it starts from neutral atoms. Every run is a single point at a structure that r²SCAN relaxed in our DFT code, in a cell that a learned potential had quenched. A defect's structure is a minimum from a search about one site. It needn't be the lowest there, nor its charge the stable one. The cell has one defect for about 100 O, and a uniform background cancels any charge. Its O are matched to the perfect film's by the least movement, which also names any vacant site, and a distance from the defect is from the nearest of that site and its H. The O K edge is the absorption of X-rays by one O's 1s electron, in the dipole approximation, as the mean of three polarisations. The cell is made self-consistent, without spin, with a whole 1s electron or half of one taken from that O and from the cell, in the meta-GGA r²SCAN or LAK. With that density held, the empty levels are found at four special k-points. A line's energy is its level, plus the cost in total energy of the whole hole in the same functional, plus one constant for each method, which puts crystalline ZnO's highest peak at 537.6 eV, the median of seven published spectra, which span 1.1 eV. Lines are Gaussians, 1 eV wide at half height, and there are no vibrations or excitations of a second electron. Everything is for 528 to 548 eV. The edge is where the cross-section first reaches 0.25 Mb, the mean energy is weighted by it, and a peak is a maximum that stands out by 3% of the highest. An initial-state shift is the depth of r²SCAN's 1s level with no hole, less the mean in the perfect cell. For that, the levels of the half of the atoms that lie furthest from the defect are aligned with the perfect cell's. The O is the hydroxyl's, or at a vacancy the one within 4 Å whose level the vacancy changes most, up or down. It's compared with the O at the same site of the perfect film. A film's spectrum would be the mean over all its O. The initial-state shifts aren't corrected for the charged defect's periodic images or background. In, Ga and Zn count as bonded to O within 2.65, 2.35 and 2.5 Å, and to H within 2.45, 2.2 and 2.25, and H to O within 1.3. At three sites in r²SCAN with a whole hole, a 3×3×3 mesh in place of the four k-points changed the cross-section by 1% on average, and moved the edge and peaks by at most 0.1 eV, though a faint peak can come or go. No larger cell was tried, and no second code has repeated a spectrum. Six measured peaks of crystalline β-Ga₂O₃, In₂O₃ and Mg(OH)₂ were compared with our nearest ones. On the scale that we had fixed beforehand, from the highest peaks of ZnO and MgO, r²SCAN's with a whole hole were 1.0 eV off on average, or 30% of the peaks' spacing, which misses our bar of 15%. That matched different peaks of MgO, so after seeing the spectra we set the scale here on ZnO alone. On it the miss is 0.5 eV (15%) with a whole hole in either functional, which is no fresh test. Half a hole does as well on the oxides, but gives no separate first peak in the hydroxide. The heights weren't checked, and we found no measured spectrum of a film like these or of a defect."], "members": [{"member": "cell 1, site 108, O 120 (In3)", "r²SCAN, whole hole": 0.98, "r²SCAN, half a hole": 1.46, "LAK, whole hole": 1.0}, {"member": "cell 1, site 137, O 166 (In3)", "r²SCAN, whole hole": 0.93, "r²SCAN, half a hole": 1.43, "LAK, whole hole": 0.97}, {"member": "cell 1, site 140, O 153 (In3)", "r²SCAN, whole hole": 1.14, "r²SCAN, half a hole": 1.6, "LAK, whole hole": 1.19}, {"member": "cell 1, site 151, O 91 (In2Zn)", "note": "Its form lies over another that a wider search found at its site.", "r²SCAN, whole hole": 0.86, "r²SCAN, half a hole": 1.39, "LAK, whole hole": 0.88}, {"member": "cell 2, site 136, O 101 (In3)", "r²SCAN, whole hole": 1.42, "r²SCAN, half a hole": 1.94, "LAK, whole hole": 1.45}, {"member": "cell 2, site 81, O 141 (In3)", "note": "Its form lies over another that a wider search found at its site.", "r²SCAN, whole hole": 0.57, "r²SCAN, half a hole": 1.06, "LAK, whole hole": 0.56}, {"member": "cell 2, site 84, O 113 (In3)", "r²SCAN, whole hole": 1.13, "r²SCAN, half a hole": 1.64, "LAK, whole hole": 1.19}, {"member": "cell 2, site 88, O 129 (InZn2)", "r²SCAN, whole hole": 0.81, "r²SCAN, half a hole": 1.35, "LAK, whole hole": 0.79}, {"member": "cell 3, site 108, O 130 (In2Zn)", "r²SCAN, whole hole": 1.08, "r²SCAN, half a hole": 1.55, "LAK, whole hole": 1.1}, {"member": "cell 3, site 139, O 139 (In3)", "note": "Its form leaves a lasting rearrangement of the film. Its form lies over another that a wider search found at its site.", "r²SCAN, whole hole": 0.89, "r²SCAN, half a hole": 1.35, "LAK, whole hole": 0.84}, {"member": "cell 3, site 164, O 164 (In2Zn)", "r²SCAN, whole hole": 0.78, "r²SCAN, half a hole": 1.27, "LAK, whole hole": 0.81}, {"member": "cell 3, site 94, O 105 (InZn)", "r²SCAN, whole hole": 0.8, "r²SCAN, half a hole": 1.24, "LAK, whole hole": 0.79}, {"member": "cell 4, site 123, O 157 (In3)", "r²SCAN, whole hole": 1.33, "r²SCAN, half a hole": 1.84, "LAK, whole hole": 1.37}, {"member": "cell 4, site 150, O 129 (In3)", "r²SCAN, whole hole": 1.27, "r²SCAN, half a hole": 1.73, "LAK, whole hole": 1.32}, {"member": "cell 4, site 76, O 81 (In2)", "r²SCAN, whole hole": 1.32, "r²SCAN, half a hole": 1.94, "LAK, whole hole": 1.36}, {"member": "cell 4, site 96, O 103 (In3)", "note": "Its form leaves a lasting rearrangement of the film.", "r²SCAN, whole hole": 1.19, "r²SCAN, half a hole": 1.59, "LAK, whole hole": 1.23}, {"member": "cell 5, site 113, O 76 (In2Zn)", "r²SCAN, whole hole": 0.88, "r²SCAN, half a hole": 1.37, "LAK, whole hole": 0.89}, {"member": "cell 5, site 143, O 98 (In2Zn)", "r²SCAN, whole hole": 0.71, "r²SCAN, half a hole": 1.23, "LAK, whole hole": 0.72}, {"member": "cell 5, site 153, O 153 (In3)", "r²SCAN, whole hole": 1.28, "r²SCAN, half a hole": 1.69, "LAK, whole hole": 1.3}, {"member": "cell 5, site 156, O 123 (In3)", "r²SCAN, whole hole": 0.9, "r²SCAN, half a hole": 1.45, "LAK, whole hole": 0.93}, {"member": "cell 6, site 100, O 100 (In2Zn)", "r²SCAN, whole hole": 1.28, "r²SCAN, half a hole": 1.73, "LAK, whole hole": 1.32}, {"member": "cell 6, site 101, O 120 (In3)", "r²SCAN, whole hole": 0.99, "r²SCAN, half a hole": 1.5, "LAK, whole hole": 1.01}, {"member": "cell 6, site 133, O 155 (In3)", "r²SCAN, whole hole": 1.02, "r²SCAN, half a hole": 1.5, "LAK, whole hole": 1.06}, {"member": "cell 6, site 158, O 131 (In3)", "r²SCAN, whole hole": 0.94, "r²SCAN, half a hole": 1.41, "LAK, whole hole": 0.95}, {"member": "cell 7, site 101, O 101 (In3)", "r²SCAN, whole hole": 1.01, "r²SCAN, half a hole": 1.57, "LAK, whole hole": 1.03}, {"member": "cell 7, site 123, O 123 (In3)", "r²SCAN, whole hole": 0.84, "r²SCAN, half a hole": 1.42, "LAK, whole hole": 0.83}, {"member": "cell 7, site 167, O 82 (In2)", "r²SCAN, whole hole": 1.03, "r²SCAN, half a hole": 1.61, "LAK, whole hole": 1.07}, {"member": "cell 7, site 89, O 103 (InZn2)", "r²SCAN, whole hole": 1.38, "r²SCAN, half a hole": 1.85, "LAK, whole hole": 1.45}], "agreement": {"margin": 0.1, "all methods": {"on_each_member's_sign": {"agree": 28, "disagree": 0}, "on_each_pair's_order": {"agree": 257, "disagree": 0, "too_close_to_tell": 121}}, "r²SCAN, half a hole against r²SCAN, whole hole": {"on_each_member's_sign": {"agree": 28, "disagree": 0}, "on_each_pair's_order": {"agree": 258, "disagree": 0, "too_close_to_tell": 120}, "mean_difference": 0.498, "mean_absolute_difference_as_percent_of_the_mean_size": 48.5, "mean_absolute_difference_in_changes_between_members_as_percent_of_their_mean_size": 22.6}, "LAK, whole hole against r²SCAN, whole hole": {"on_each_member's_sign": {"agree": 28, "disagree": 0}, "on_each_pair's_order": {"agree": 280, "disagree": 0, "too_close_to_tell": 98}, "mean_difference": 0.0232, "mean_absolute_difference_as_percent_of_the_mean_size": 3.0, "mean_absolute_difference_in_changes_between_members_as_percent_of_their_mean_size": 11.2}}}]}